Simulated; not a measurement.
{"film": "ZrSi2", "face": "ZrSi₂(021)", "precursor": "ZrCpCl3", "co_reactants": ["Si2H6"], "abbreviations": {"CpH": "cyclopentadiene, C5H6", "Cp": "cyclopentadienyl, C5H5"}, "about": "A calculated cycle of thermal atomic layer deposition (ALD), in growth on one face of the film itself, so it says nothing of nucleation on another material. Its values are calculated, and use a measurement only where they say so. The precursor and the process may never have been tried, and volatility wasn't calculated. * marks an adsorbed species, (g) a gas and (s) a solid. Formulas show which atoms are joined, and no multiple bonds.", "caveat": "In rev-vdW-DF2's tests of this slab with Cl, CO and an adatom, a finer k-mesh than the energies' moved an energy of adsorption by up to 0.02 eV (1.3%), a wider cell (where the site was the same) by 0.03 eV (2.3%), and more held layers by 0.10 eV (7.1%), where the percentages are of those energies' mean size. By rev-vdW-DF2's static energies this ending would take up more Si even at the film's Si-poor limit, so a lone fragment here binds to a face that would probably be partly covered.", "series": ["Thermal ALD on ZrSi₂(021) with Si2H6, in which the metal's precursor changes", "Thermal ALD on ZrSi₂(021) from ZrCpCl3, in which the co-reactant changes", "Thermal ALD from ZrCpCl3 and Si2H6, in which the film or its face changes"], "conditions": "ZrCpCl3 at 10 Pa for 2 s, then Si2H6 at 100 Pa for 10 s, each followed by 5 s in vacuum.", "method": {"slab": "The slab was cut from the crystal at rev-vdW-DF2's lattice (a = 3.698, b = 14.789, c = 3.674 Å), and is 8.9 Å thick, with its lowest 56% of atoms held and Si outermost. In rev-vdW-DF2 it had the lowest surface energy, by only 2.8%, of 36 endings of 9 low-index faces that aren't polar, each in its smallest cell, at chemical potentials midway between those of the film's equilibria with its two neighbouring solids.", "dft": "Plane-wave PAW DFT in our DFT code. Each adsorbed fragment and each step was calculated alone on a slab about 11 to 14 Å wide. Learned potentials proposed poses and paths, and rev-vdW-DF2 gave the structures and the adsorbates' harmonic vibrations. r²SCAN+rVV10, optB88-vdW and RPBE are single points on those. optB88-vdW is close kin to rev-vdW-DF2, so their agreement shows little. RPBE has no dispersion, and can leave a molecule unbound on those structures, which acts as a false barrier to its landing, so its kinetics means little for bulky precursors.", "network": "The steps were listed by rule: the loss of each ligand, the scissions of small fragments, chosen transfers of H and of ligands, and the ways to volatile products. A step outside that list may be faster. A metal complex or silane that any of our cycles doses is taken only in the pose in which it lands, even where a step makes it on the face. Some have a form that is lower by 0.2 to about 2 eV, so such a step can be far too slow. A larger ligand breaks down only by the one or two routes that a rough search with the learned potential PET-MAD found easiest, and takes H in one order. That choice matters: for one Ru precursor, adding other cycles' carbon fragments cut the growth 7 to 600 times, and the precursor's own deposition thousands of times.", "rates": "Harmonic transition-state theory, on the adsorbates' own modes less a saddle's lowest, with those under 50 cm⁻¹ raised to that, and ideal gases with their full entropy. There's no tunnelling, and equivalent paths count once. Diffusion and a molecule's landing in its adsorbed state are assumed to have no barrier. An atom joins or leaves a solid, with no barrier, as a bare adatom. On a flat face a lone one usually lies well above the solid, so the last ligand may leave more easily at a real step or island. A metal atom can also do so with one of the face's O, as at a kink, and in a further run with one halogen. Either can give etching, which may or may not be real. Where DFT's layers of a compound film's own elements, or of Al or Zn, gather into islands, atoms also pass straight between those and the solids, which can speed etching as well as growth, though a step's values are a lone adatom's. Other atoms first have to leave theirs.", "simulation": "Our own mean-field rate equations, with 15 sites a nm² and nothing fitted to measurements, ran from the clean face for up to 100 cycles. Residues can go on building up for thousands, so even a growth that isn't marked as still changing may later fall, or stop. By-products never return, one with a metal, Si or B but no C or H leaves no faster than its vapour pressure in that functional allows (where it isn't also a reactant, and the calculated solids and 100 Pa of O2 can make it up; RPBE's is often many powers of ten above the others', and can give false etching), and the face keeps its structure. In a cycle, residues stay on top and block the face, and a solid that their chemical potentials favour is only noted. The precursor was also run by itself, on the steps that all its cycles on this face share, and once more with its metal's carbides, nitrides, oxides and phosphides free to grow and one atomic layer of the film within reach. Any carbon of its own can also become graphite, with no barrier, in a third such run, and in no other. In those three its own O, and its N except on a nitride, are crowded as its other fragments are. No other solid has a surface of its own, so the model can miss the growth of an oxide that ends a real window. The cycles ended sooner only where they repeated exactly, or were very slow to integrate. Any others are marked as still changing if their deposit varied by over 5% plus 0.005 atoms a nm² in the last 30, unless they swing. A swing's mean can depend on the time steps. The metal and each calculated compound of the film's two elements can grow, with no barrier to nucleation or to mixing, though a bare metal atom reaches a compound only through its pure solid, and one atomic layer of the earlier film can react in each cycle, or in the whole of a reactant's run by itself. Many windows rest on that depth. Si or B that nothing takes up stays adsorbed, so its dose limits itself by assumption. Bare foreign adatoms that are under 1e-20 a site name no solid, unless the face also holds islands of them, or bare carbon chains.", "crowding": "A fragment's binding weakens as in DFT's layers of it, or of one with the same two or more atoms other than H, and steeply beyond the densest, which a small cell can make too sharp for a large ligand. Any other, and NH3, is raised by the layer's spreading pressure times its van der Waals footprint, and if it's volatile by at most its binding. Any attraction in DFT's layers is left out, unless single atoms gather into islands. A gas with a calculated vapour pressure counts as volatile above 1e-4 Pa, a sharp switch that can itself start or stop the growth. Only this cycle's own layers lend their curves, so another cycle on this face may crowd the same fragment differently. A molecule that may lie on top of the layer takes almost no room, so one that evaporates slowly can pile up past a layer. A metal complex's saddle is raised as its reactants are, and any other by the mean of its two sides. There are no hydrogen bonds between unlike species, so NH3 and H2O are hindered too much. In 5678 of our rev-vdW-DF2 calculations of a fragment or a saddle in a layer of another, made after this rule was chosen, the mean rise was 0.52 eV, and 0.80 eV by this rule, whose mean error was 0.50 eV (77% of the rises' mean size). 40% of those layers were of O, CO, Cl or F, and 75% on pure metals. A full layer can jam, since a step's products need their whole size in it, which can give a false lack of growth. Growth can be very sensitive to those sizes: making one residue 7% smaller cut one cycle's a hundredfold, and giving fragments that differ only in H their own sizes, in place of one, moved some onsets by over 200 K, in several functionals alike. The model also assumes that H crowds only H, that bare metal atoms crowd only each other, that a co-reactant's own O, N, halogen, Si, B, Al or Zn species crowd only each other (but for O beside a halide or oxide precursor), and that all the rest crowd each other. In DFT's layers those groups do crowd each other. The assumption stands in for a real layer's defects and for reactions on top of it, so the groups' amounts can add up to more than a real face holds. One further run has a single group. Where a layer was calculated in two cells, and its lone fragment binds more strongly in the wider one than in the narrower, that gain is left out, as is any smaller repulsion."}, "checks_against_measurements": ["This model missed our pass mark against published processes (70% of each outcome right, and temperatures within 50 K, better than guessing their median and 75% in order). So did an earlier version, whose cases guided its changes. It ran at its own doses, on flat faces, and is fitted to no case, but wasn't built blind to any. Growth counted, self-limited or not, at any temperature that the paper tried, unless one foreign solid stayed favoured. The figures are rev-vdW-DF2's. Its new cases are too few for a pass. Of 6 processes that grew the metal, it grew it in 3, but all of those are just old cases with one more dose. In 6 that grew an oxide or a nitride, it grew no metal, but nothing else either. For 7 precursors, its temperatures of decomposition were a mean 219 K from the published ones (42% of the absolute temperature; +162 K with its sign), or 120 K (23%; +40 K) if their carbon can become graphite, against 85 K for guessing their median. Many of the published ones are only upper bounds, and one is disputed. On the old cases, which are no test of the changes, it grew the metal in 19 of the 24 that did (RPBE in 4, and rev-vdW-DF2 in 2 if every adsorbate crowds every other), and wrongly in 3 of the 11 that didn't. It was off by 78 K (16%; +58 K) in 18 lowest reported temperatures of growth, against 47 K for guessing, and by 267 K (50%; +255 K) in 8 of decomposition, or 126 K (24%; +37 K) with graphite, against 86 K. Temperatures outside 50 to 650 °C count as those ends, and without graphite 9 of the 15 precursors didn't decompose below 650 °C. Most of the processes that grew the metal burn the ligands of Ru, Rh or Ir, and none confirms the model's growth from a chloride, or of a silicide or an aluminide.", "The model also missed our pass mark on published processes for Co, Cu, Ni, Pt, W and four nitrides, with no silicide or aluminide among them. They were listed beforehand, but the model was then changed after runs on closely related cycles, and a few weren't calculated. In rev-vdW-DF2 it grew the metal in 13 of 15 that did (7 if every adsorbate crowds every other, and 4 in RPBE), though two of those were only a Cu precursor's own decomposition. The count stayed at 13 until more of nitrogen's steps were added, which made it 14, but that came after these results had been seen, so the gain is no test. It grew the metal in just 2 of 12 more that had been set aside as poorer tests. It grew a conducting nitride in 2 of 10 that did, and only from 450 °C. Of 28 that gave an oxide, another nitride or nothing, it wrongly grew the conductor in 11 (4 with that crowding), and nothing in 14. With O₂ or O₃ as the only co-reactant, all 12 processes of Co, Cu, Ni and W really gave oxides, but it gave the metal in 7. It was off by a mean 122 K (23% of the absolute temperature; +89 K with its sign) in 11 lowest reported temperatures of growth, most of all on the nitrides, against 79 K for guessing their median. In 11 temperatures of decomposition, many only bounds and none on Cu or Ni, it was off by 264 K (51%; +264 K), or 135 K (26%; +84 K) with graphite, against 66 K. Those figures count as 650 °C the 2 that didn't grow below that, and the 7 that didn't decompose (1 with graphite).", "Against the tabulated enthalpies of 26 whole reactions of 12 precursors (halides, carbonyls and RuO₄), for each molecule of precursor, the mean absolute error was 1.57 eV (47% of the mean size) in rev-vdW-DF2, 1.59 (47%) in r²SCAN+rVV10, 1.94 (57%) in optB88-vdW and 1.76 (52%) in RPBE. Every one was too far uphill in every method, so the methods' spread doesn't show this error. VASP repeated three of them in all but RPBE, and was a further 0.05 to 0.36 eV uphill (2% to 13% of the error). In rev-vdW-DF2, 93 differences between them of over 0.3 eV (5.1 on average) were 15% off, and 95% had the right sign. So rev-vdW-DF2 missed our pass mark (0.5 eV and 15%). For 3 that burn two precursors' ligands, the mean absolute error was 5.53 eV (8.9% of the mean size) in rev-vdW-DF2, 4.46 (7.1%) in r²SCAN+rVV10, 5.67 (9.1%) in optB88-vdW and 4.88 (7.8%) in RPBE. So rev-vdW-DF2 missed our pass mark (the same).", "Against 15 barriers of small molecules on Ru, Rh, Ir and NiAl, derived from measurements (three are those of functionals that match molecular beams, one of them RPBE), the mean absolute error was 0.41 eV (46% of the mean size) in rev-vdW-DF2, 0.50 (55%) in r²SCAN+rVV10, 0.35 (39%) in optB88-vdW and 0.16 (18%) in RPBE. On average rev-vdW-DF2 put the 7 from the gas 0.56 eV (77%) too low, the 5 splittings on the surface 0.29 eV (31%) too low and the 3 recombinations 0.28 eV (22%) too high. In rev-vdW-DF2, 29 differences between them of over 0.2 eV (0.87 on average) were 58% off, and 86% had the right sign. So rev-vdW-DF2 missed our pass mark (0.2 eV and 25%, with differences under 50% off and 85% right in sign). RPBE met it. Trends between faces are barely tested. No measured case had a halogen, a precursor or a large ligand, or was on Mo or a silicide.", "Against 9 binding energies of H, O and small molecules on Ru, Rh and Ir, derived from measurements, the mean absolute error was 0.33 eV (29% of the mean size) in rev-vdW-DF2, 0.49 (43%) in r²SCAN+rVV10, 0.33 (29%) in optB88-vdW and 0.29 (25%) in RPBE. In rev-vdW-DF2, all of them were too strong. RPBE's error is mostly that of NH₃ and two alkanes, which it binds too weakly or not at all. In rev-vdW-DF2, 7 differences between them of over 0.2 eV (0.61 on average) were 25% off, and 100% had the right sign. So rev-vdW-DF2 missed our pass mark (0.2 eV and 25%, with differences under 50% off and 85% right in sign). Trends between faces are barely tested. No measured case had a halogen, a precursor or a large ligand, or was on Mo or a compound."], "this_network": {"fragments": 80, "steps": {"with a saddle": 109, "with no saddle on their lowest proposed path": 1, "with an estimated top": 1, "dropped, since a fragment of theirs falls apart by itself": 1}, "layers": 14}, "how_steps_are_given": "Each functional's list is the reaction energy and the barrier (electronic, in eV), and log10 of the rate constant per second at 200, 300 and 400 °C. All are for the bare face, and count from reactants that lie apart, so crowding changes them. A rate is the constant times each reactant's coverage, and a landing's is for one site at its dose's pressure. The bonds and the prefactor are rev-vdW-DF2's, and the prefactor goes with the electronic barrier at 300 °C. The lists of fastest steps rank only scissions, chosen transfers and desorption, and not additions or most other reverse steps, which may be faster.", "cycle": {"simulation": "rev-vdW-DF2's at 400 °C", "outcome": "no growth of ZrSi2, with solid SiC favoured", "route": "A closed route for one unit of film, which doesn't run at any useful rate. It's pieced together from the commonest steps in any of that simulation's cycles, with a preference for taking up a co-reactant and for ordinary by-products.", "net": {"reaction": "ZrCpCl3(g) + Si2H6(g) → ZrSi2(s) + CpH(g) + H2(g) + 3 HCl(g)", "electronic energy, and free energy at 200, 300 and 400 °C with each gas at 1 bar, in eV": {"rev-vdW-DF2": [3.05, 1.38, 1.05, 0.72], "r²SCAN+rVV10": [3.46, 1.79, 1.45, 1.12], "optB88-vdW": [3.58, 1.9, 1.57, 1.24], "RPBE": [3.27, 1.59, 1.26, 0.93]}, "agreement": "The functionals agree on the sign at 300 °C, where they differ by up to 0.52 eV, or 39% of its mean size."}, "doses": [{"dose": "ZrCpCl3", "sum": "ZrCpCl3(g) + 4 CHCC* + 2 Si* → ZrSi2(s) + CpH(g) + 4 CCC* + 3 HCl(g)", "steps": [{"step": "ZrCpCl3(g) → ZrCpCl3*", "rev-vdW-DF2": [-1.55, 0.0, 3.7, 3.7, 3.6], "r²SCAN+rVV10": [-1.54, 0.0, 3.7, 3.7, 3.6], "optB88-vdW": [-1.6, 0.0, 3.7, 3.7, 3.6], "RPBE": [0.1, 0.1, -3.5, -3.0, -2.7]}, {"step": "ZrCpCl3* → ZrCpCl2* + Cl*", "rev-vdW-DF2": [-1.04, 0.13, 11.3, 11.6, 11.8], "r²SCAN+rVV10": [-1.14, 0.12, 11.5, 11.7, 11.9], "optB88-vdW": [-0.93, 0.16, 11.0, 11.3, 11.6], "RPBE": [-0.81, 0.16, 11.0, 11.3, 11.5], "bonds_at_the_saddle": "Zr–Cl 2.92 Å", "log10_prefactor": 12.8}, {"step": "ZrCpCl2* → ZrCpCl* + Cl*", "rev-vdW-DF2": [0.08, 0.78, 4.5, 6.0, 7.0], "r²SCAN+rVV10": [0.02, 0.9, 3.3, 4.9, 6.1], "optB88-vdW": [0.16, 0.81, 4.2, 5.7, 6.8], "RPBE": [0.0, 0.8, 4.4, 5.8, 6.9], "bonds_at_the_saddle": "Zr–Cl 3.54 Å", "log10_prefactor": 12.8}, {"step": "ZrCpCl* → ZrCl* + (Cp)*", "note": "Its top is the highest of several saddles.", "rev-vdW-DF2": [1.06, 1.75, -4.3, -1.1, 1.1], "r²SCAN+rVV10": [1.1, 1.87, -5.6, -2.2, 0.2], "optB88-vdW": [1.05, 1.71, -3.9, -0.8, 1.4], "RPBE": [1.04, 1.67, -3.5, -0.4, 1.7], "bonds_at_the_saddle": "Zr–C 2.59 Å", "log10_prefactor": 14.3}, {"step": "CHCC* → CCC* + H*", "times": "4", "rev-vdW-DF2": [0.41, 1.41, -0.7, 1.7, 3.4], "r²SCAN+rVV10": [0.39, 1.49, -1.5, 1.1, 2.9], "optB88-vdW": [0.4, 1.45, -1.1, 1.4, 3.2], "RPBE": [0.48, 1.47, -1.3, 1.2, 3.0], "bonds_at_the_saddle": "C–H 1.51 Å", "log10_prefactor": 14.1}, {"step": "(Cp)* + H* → CpH*", "rev-vdW-DF2": [0.04, 1.05, 2.2, 4.1, 5.4], "r²SCAN+rVV10": [0.0, 1.12, 1.5, 3.5, 4.9], "optB88-vdW": [0.07, 1.1, 1.7, 3.7, 5.0], "RPBE": [0.11, 1.02, 2.6, 4.4, 5.6], "bonds_at_the_saddle": "C–H 1.41 Å", "log10_prefactor": 13.3}, {"step": "CpH* → CpH(g)", "rev-vdW-DF2": [1.49, 1.49, 2.8, 5.4, 7.3], "r²SCAN+rVV10": [1.72, 1.72, 0.3, 3.4, 5.5], "optB88-vdW": [1.44, 1.44, 3.3, 5.8, 7.6], "RPBE": [0.26, 0.26, 13.0, 13.1, 13.1], "log10_prefactor": 18.5}, {"step": "ZrCl* → Zr* + Cl*", "rev-vdW-DF2": [0.65, 1.32, -1.9, 0.5, 2.3], "r²SCAN+rVV10": [0.66, 1.5, -3.7, -1.0, 1.0], "optB88-vdW": [0.72, 1.37, -2.4, 0.1, 1.9], "RPBE": [0.89, 1.64, -5.3, -2.2, -0.1], "bonds_at_the_saddle": "Zr–Cl 3.28 Å", "log10_prefactor": 12.2}, {"step": "Cl* + H* → HCl*", "times": "3", "rev-vdW-DF2": [2.0, 2.05, -7.4, -3.5, -0.8], "r²SCAN+rVV10": [2.19, 2.24, -9.5, -5.3, -2.3], "optB88-vdW": [1.99, 2.03, -7.3, -3.4, -0.7], "RPBE": [1.85, 1.85, -5.8, -2.2, 0.3], "bonds_at_the_saddle": "Cl–H 1.30 Å", "log10_prefactor": 14.5}, {"step": "HCl* → HCl(g)", "times": "3", "rev-vdW-DF2": [0.23, 0.23, 12.6, 12.9, 13.1], "r²SCAN+rVV10": [0.24, 0.24, 12.5, 12.8, 13.0], "optB88-vdW": [0.25, 0.25, 12.5, 12.8, 13.0], "RPBE": [-0.18, 0.0, 13.0, 13.1, 13.1], "log10_prefactor": 15.0}, {"step": "Zr* → Zr(s)", "reaction_energy_eV": {"rev-vdW-DF2": 0.42, "r²SCAN+rVV10": 0.54, "optB88-vdW": 0.37, "RPBE": 0.44}}, {"step": "1/2 Zr(s) + Si* → 1/2 ZrSi2(s)", "times": "2", "reaction_energy_eV": {"rev-vdW-DF2": -0.78, "r²SCAN+rVV10": -0.8, "optB88-vdW": -0.73, "RPBE": -0.72}}]}, {"dose": "Si2H6", "sum": "Si2H6(g) + 4 CCC* → 4 CHCC* + H2(g) + 2 Si*", "steps": [{"step": "Si2H6(g) → Si2H6*", "rev-vdW-DF2": [-0.55, 0.0, 5.0, 5.0, 4.9], "r²SCAN+rVV10": [-0.53, 0.0, 5.0, 5.0, 4.9], "optB88-vdW": [-0.52, 0.0, 5.0, 5.0, 4.9], "RPBE": [0.39, 0.39, -2.9, -2.0, -1.3]}, {"step": "Si2H6* → SiH3SiH2* + H*", "rev-vdW-DF2": [-1.4, 0.08, 12.1, 12.2, 12.2], "r²SCAN+rVV10": [-1.55, 0.1, 12.0, 12.0, 12.1], "optB88-vdW": [-1.3, 0.16, 11.3, 11.5, 11.6], "RPBE": [-1.33, 0.08, 12.1, 12.2, 12.2], "bonds_at_the_saddle": "Si–H 1.78 Å", "log10_prefactor": 12.9}, {"step": "SiH3SiH2* → SiH2* + SiH3*", "rev-vdW-DF2": [-0.72, 0.48, 7.9, 8.7, 9.3], "r²SCAN+rVV10": [-0.89, 0.5, 7.7, 8.6, 9.2], "optB88-vdW": [-0.66, 0.54, 7.3, 8.3, 9.0], "RPBE": [-0.7, 0.51, 7.6, 8.5, 9.2], "bonds_at_the_saddle": "Si–Si 2.69 Å", "log10_prefactor": 13.0}, {"step": "SiH3* → SiH2* + H*", "rev-vdW-DF2": [-0.27, 0.48, 8.3, 9.1, 9.6], "r²SCAN+rVV10": [-0.37, 0.5, 8.2, 9.0, 9.5], "optB88-vdW": [-0.17, 0.59, 7.2, 8.2, 8.8], "RPBE": [-0.21, 0.56, 7.5, 8.4, 9.1], "bonds_at_the_saddle": "Si–H 2.18 Å", "log10_prefactor": 13.3}, {"step": "SiH2* → SiH* + H*", "times": "2", "rev-vdW-DF2": [-0.47, 0.27, 10.9, 11.3, 11.6], "r²SCAN+rVV10": [-0.57, 0.28, 10.8, 11.3, 11.6], "optB88-vdW": [-0.46, 0.3, 10.6, 11.1, 11.4], "RPBE": [-0.48, 0.26, 11.0, 11.4, 11.7], "bonds_at_the_saddle": "Si–H 2.05 Å", "log10_prefactor": 13.7}, {"step": "SiH* → Si* + H*", "times": "2", "rev-vdW-DF2": [-0.23, 0.49, 8.5, 9.3, 9.8], "r²SCAN+rVV10": [-0.21, 0.64, 6.9, 7.9, 8.7], "optB88-vdW": [-0.22, 0.51, 8.2, 9.1, 9.7], "RPBE": [-0.18, 0.52, 8.1, 8.9, 9.6], "bonds_at_the_saddle": "Si–H 2.09 Å", "log10_prefactor": 13.6}, {"step": "CCC* + H* → CHCC*", "times": "4", "rev-vdW-DF2": [-0.41, 1.0, 2.8, 4.6, 5.9], "r²SCAN+rVV10": [-0.39, 1.1, 1.7, 3.7, 5.1], "optB88-vdW": [-0.4, 1.05, 2.2, 4.1, 5.5], "RPBE": [-0.48, 0.99, 2.8, 4.6, 5.9], "bonds_at_the_saddle": "C–H 1.51 Å", "log10_prefactor": 13.4}, {"step": "2 H* → H2*", "rev-vdW-DF2": [0.97, 1.3, 0.1, 2.5, 4.1], "r²SCAN+rVV10": [1.15, 1.46, -1.6, 1.0, 2.9], "optB88-vdW": [0.96, 1.33, -0.2, 2.1, 3.8], "RPBE": [0.93, 1.29, 0.2, 2.5, 4.1], "bonds_at_the_saddle": "H–H 1.20 Å", "log10_prefactor": 13.8}, {"step": "H2* → H2(g)", "rev-vdW-DF2": [0.14, 0.14, 13.0, 13.1, 13.1], "r²SCAN+rVV10": [0.17, 0.17, 13.0, 13.1, 13.1], "optB88-vdW": [0.11, 0.11, 13.0, 13.1, 13.1], "RPBE": [-0.06, 0.0, 13.0, 13.1, 13.1], "log10_prefactor": 14.3}]}]}, "competing_reactions": {"fastest_steps_of_each_reactant_and_ligand": {"ZrCpCl3*": [{"step": "ZrCpCl3* → ZrCpCl2* + Cl*", "values": "as above"}, {"step": "ZrCpCl3* + Si* → ZrCpCl2* + SiCl*", "rev-vdW-DF2": [-0.65, 0.54, 6.5, 7.5, 8.2], "r²SCAN+rVV10": [-0.71, 0.6, 5.9, 7.0, 7.8], "optB88-vdW": [-0.5, 0.64, 5.4, 6.6, 7.5], "RPBE": [-0.66, 0.5, 7.0, 7.9, 8.6], "bonds_at_the_saddle": "Zr–Cl 2.64 Å, Cl–Si 2.46 Å", "log10_prefactor": 12.3}, {"step": "ZrCpCl3* → ZrCpCl3(g)", "rev-vdW-DF2": [1.55, 1.55, 2.5, 5.2, 7.1], "r²SCAN+rVV10": [1.54, 1.54, 2.6, 5.3, 7.1], "optB88-vdW": [1.6, 1.6, 2.1, 4.8, 6.7], "RPBE": [-0.1, 0.0, 13.0, 13.1, 13.1], "log10_prefactor": 18.9}], "Si2H6*": [{"step": "Si2H6* → SiH3SiH2* + H*", "values": "as above"}, {"step": "Si2H6* → Si2H6(g)", "rev-vdW-DF2": [0.55, 0.55, 10.9, 11.8, 12.4], "r²SCAN+rVV10": [0.53, 0.53, 11.0, 11.9, 12.5], "optB88-vdW": [0.52, 0.52, 11.2, 12.0, 12.5], "RPBE": [-0.39, 0.0, 13.0, 13.1, 13.1], "log10_prefactor": 16.6}, {"step": "Si2H6* → 2 SiH3*", "note": "Its top is the highest of several saddles.", "rev-vdW-DF2": [-1.85, 0.13, 11.3, 11.5, 11.7], "r²SCAN+rVV10": [-2.07, 0.12, 11.4, 11.6, 11.7], "optB88-vdW": [-1.8, 0.1, 11.5, 11.7, 11.9], "RPBE": [-1.82, 0.01, 12.5, 12.5, 12.5], "bonds_at_the_saddle": "Si–Si 2.37 Å", "log10_prefactor": 12.6}], "(Cp)*": [{"step": "(Cp)* → cyclo[CCHCHCHCH]* + H*", "rev-vdW-DF2": [-0.56, 1.07, 3.6, 5.3, 6.5], "r²SCAN+rVV10": [-0.57, 1.17, 2.5, 4.4, 5.7], "optB88-vdW": [-0.52, 1.09, 3.3, 5.1, 6.3], "RPBE": [-0.41, 0.96, 4.7, 6.2, 7.3], "bonds_at_the_saddle": "C–H 1.67 Å", "log10_prefactor": 14.7}]}, "the_precursor_alone": {"about": "One dose and purge of the precursor on the clean face at 400 °C, in rev-vdW-DF2's simulation.", "gases_given_off_less_taken_up_per_nm2": {"H2(g)": 4.6, "ZrCpCl3(g)": -2.6, "ZrCl4(g)": 1.9}, "left_on_each_nm2": {"Si*": 5.1, "CCC*": 2.2, "Zr(cyclo[CCHCHCHCH])*": 0.65, "C2*": 0.55, "CHCC*": 0.34, "Zr(Cp)*": 0.13}, "one_of_its_routes": "ZrCpCl3(g) → 3/4 ZrCl4(g) + 1/4 Zr(cyclo[CCHCHCHCH])* + 3/4 CCC* + 2 H2(g) + 3/4 C2*", "steps": [{"step": "ZrCpCl3(g) → ZrCpCl3*", "values": "as above"}, {"step": "ZrCpCl3* → ZrCpCl2* + Cl*", "values": "as above"}, {"step": "ZrCpCl2* → ZrCpCl* + Cl*", "values": "as above"}, {"step": "ZrCpCl* → Zr(Cp)* + Cl*", "times": "1/4", "rev-vdW-DF2": [-0.16, 0.68, 5.6, 6.9, 7.8], "r²SCAN+rVV10": [-0.2, 0.7, 5.5, 6.8, 7.7], "optB88-vdW": [-0.13, 0.67, 5.8, 7.0, 7.9], "RPBE": [-0.24, 0.46, 8.0, 8.9, 9.5], "bonds_at_the_saddle": "Zr–Cl 3.35 Å", "log10_prefactor": 12.9}, {"step": "ZrCpCl* → ZrCl* + (Cp)*", "times": "3/4", "values": "as above"}, {"step": "Zr(Cp)* → Zr(cyclo[CCHCHCHCH])* + H*", "times": "1/4", "rev-vdW-DF2": [0.34, 1.77, -5.3, -2.3, -0.1], "r²SCAN+rVV10": [0.32, 1.88, -6.6, -3.3, -1.0], "optB88-vdW": [0.43, 1.83, -6.0, -2.9, -0.6], "RPBE": [0.74, 2.05, -8.4, -4.8, -2.3], "bonds_at_the_saddle": "C–H 2.03 Å", "log10_prefactor": 13.2}, {"step": "(Cp)* → cyclo[CCHCHCHCH]* + H*", "times": "3/4", "values": "as above"}, {"step": "cyclo[CCHCHCHCH]* → CHCHCHCHC*", "times": "3/4", "rev-vdW-DF2": [0.36, 0.97, 4.4, 6.0, 7.2], "r²SCAN+rVV10": [0.25, 1.01, 4.0, 5.7, 6.9], "optB88-vdW": [0.32, 0.98, 4.3, 6.0, 7.1], "RPBE": [0.28, 1.07, 3.3, 5.1, 6.5], "bonds_at_the_saddle": "C–C 2.09 Å", "log10_prefactor": 14.6}, {"step": "CHCHCHCHC* → CHCHC* + C2H2*", "times": "3/4", "rev-vdW-DF2": [-0.56, 0.67, 5.6, 6.8, 7.6], "r²SCAN+rVV10": [-0.6, 0.74, 4.9, 6.1, 7.0], "optB88-vdW": [-0.51, 0.76, 4.7, 6.0, 6.9], "RPBE": [-0.32, 1.0, 2.1, 3.9, 5.1], "bonds_at_the_saddle": "C–C 1.97 Å", "log10_prefactor": 12.7}, {"step": "CHCHC* → CHCC* + H*", "times": "3/4", "rev-vdW-DF2": [0.22, 1.46, -0.6, 1.8, 3.6], "r²SCAN+rVV10": [0.15, 1.52, -1.3, 1.2, 3.1], "optB88-vdW": [0.23, 1.52, -1.3, 1.3, 3.1], "RPBE": [0.3, 1.57, -1.9, 0.8, 2.7], "bonds_at_the_saddle": "C–H 1.38 Å", "log10_prefactor": 14.6}, {"step": "CHCC* → CCC* + H*", "times": "3/4", "values": "as above"}, {"step": "C2H2* → CHC* + H*", "times": "3/4", "rev-vdW-DF2": [0.2, 0.86, 5.6, 6.9, 7.9], "r²SCAN+rVV10": [0.22, 1.01, 4.0, 5.6, 6.8], "optB88-vdW": [0.19, 0.92, 4.9, 6.4, 7.4], "RPBE": [0.35, 0.99, 4.2, 5.8, 6.9], "bonds_at_the_saddle": "C–H 1.53 Å", "log10_prefactor": 14.5}, {"step": "ZrCl* + Cl* → ZrCl2*", "times": "3/4", "rev-vdW-DF2": [-0.06, 0.8, 4.3, 5.8, 6.8], "r²SCAN+rVV10": [-0.02, 0.86, 3.7, 5.2, 6.4], "optB88-vdW": [-0.09, 0.76, 4.8, 6.1, 7.2], "RPBE": [-0.01, 0.59, 6.5, 7.6, 8.4], "bonds_at_the_saddle": "Zr–Cl 3.57 Å", "log10_prefactor": 12.8}, {"step": "ZrCl2* + Cl* → ZrCl3*", "times": "3/4", "rev-vdW-DF2": [0.0, 0.9, 3.4, 5.0, 6.2], "r²SCAN+rVV10": [0.05, 1.07, 1.5, 3.5, 4.9], "optB88-vdW": [-0.07, 0.87, 3.6, 5.2, 6.4], "RPBE": [0.04, 0.98, 2.5, 4.3, 5.6], "bonds_at_the_saddle": "Zr–Cl 3.36 Å", "log10_prefactor": 12.9}, {"step": "ZrCl3* + Cl* → ZrCl4*", "times": "3/4", "rev-vdW-DF2": [0.67, 0.88, 3.5, 5.2, 6.3], "r²SCAN+rVV10": [0.8, 0.85, 3.9, 5.5, 6.6], "optB88-vdW": [0.62, 0.77, 4.7, 6.1, 7.1], "RPBE": [0.74, 0.74, 4.6, 6.1, 7.1], "bonds_at_the_saddle": "Zr–Cl 3.19 Å", "log10_prefactor": 12.9}, {"step": "ZrCl4* → ZrCl4(g)", "times": "3/4", "rev-vdW-DF2": [1.64, 1.64, 0.9, 3.8, 5.8], "r²SCAN+rVV10": [1.64, 1.64, 1.0, 3.8, 5.8], "optB88-vdW": [1.61, 1.61, 1.2, 4.0, 6.0], "RPBE": [-0.02, 0.0, 13.0, 13.1, 13.1], "log10_prefactor": 18.2}, {"step": "CHC* → C2* + H*", "times": "3/4", "rev-vdW-DF2": [-0.05, 1.24, 1.3, 3.4, 4.9], "r²SCAN+rVV10": [-0.19, 1.27, 1.0, 3.1, 4.7], "optB88-vdW": [-0.07, 1.27, 1.1, 3.2, 4.7], "RPBE": [0.05, 1.32, 0.4, 2.7, 4.3], "bonds_at_the_saddle": "C–H 1.63 Å", "log10_prefactor": 14.3}, {"step": "2 H* → H2*", "times": "2", "values": "as above"}, {"step": "H2* → H2(g)", "times": "2", "values": "as above"}]}, "by_thermodynamics": {"about": "Each reactant's most favourable overall reaction by itself or with the film, whatever its rate, among the calculated solids and this network's gases, by rev-vdW-DF2's free energy at 300 °C.", "ZrCpCl3": {"reaction": "21/4 ZrSi2(s) + ZrCpCl3(g) → 11/2 ZrSi(s) + 5 SiC(s) + 3/4 ZrCl4(g) + 5/2 H2(g)", "electronic energy, and free energy at 200, 300 and 400 °C with each gas at 1 bar, in eV": {"rev-vdW-DF2": [-2.06, -3.41, -3.58, -3.75], "r²SCAN+rVV10": [-2.78, -4.14, -4.31, -4.47], "optB88-vdW": [-2.51, -3.87, -4.03, -4.2], "RPBE": [-0.85, -2.2, -2.37, -2.54]}, "agreement": "The functionals agree on the sign at 300 °C, where they differ by up to 1.94 eV, or 54% of its mean size."}, "Si2H6": {"reaction": "Si2H6(g) → 2 Si(s) + 3 H2(g)", "electronic energy, and free energy at 200, 300 and 400 °C with each gas at 1 bar, in eV": {"rev-vdW-DF2": [-0.58, -1.56, -1.74, -1.92], "r²SCAN+rVV10": [-0.48, -1.46, -1.64, -1.82], "optB88-vdW": [-0.52, -1.49, -1.67, -1.86], "RPBE": [-0.12, -1.1, -1.28, -1.46]}, "agreement": "The functionals agree on the sign at 300 °C, where they differ by up to 0.46 eV, or 29% of its mean size."}}, "decomposition_in_the_gas": {"method": "Single points in Gaussian bases in our DFT code, on PBE0-D3(BJ) structures, for the single steps that a search with the learned potential OrbMol-v2 found likeliest. Saddles have transition-state theory's rates, and bonds that break without one a ceiling, from rejoining at every collision. The rates are for 10 Pa of the vapour in 100 Pa of N2, and are forward ones alone, so less is lost where the products rejoin. Surfaces, chains and routes of several steps aren't counted, and can be far faster. Against 5 measured rates of silanes' and aluminium alkyls' eliminations at high pressure, the rates were off by a mean factor of 18.1 in ωB97M-V, 19.8 in PBE0-D3(BJ) and 86.0 in r²SCAN-D4. As free-energy barriers, in ωB97M-V, 8 differences between them of over 0.2 eV (0.68 on average) were 29% off, and 100% had the right sign. So ωB97M-V missed our pass mark (tenfold, with differences under 50% off and 85% right in sign). No transition metal's rate was checked, nor the slowing at low pressure. These rates aren't in the simulation.", "ZrCpCl3": {"fastest_at_400_°C": "ZrCpCl3 → ZrCl3 + Cp", "log10 of a ceiling on the calculated channels' forward rate per second at 200, 300 and 400 °C": {"ωB97M-V": [-26.3, -18.4, -12.9], "PBE0-D3(BJ)": [-25.7, -17.9, -12.4], "r²SCAN-D4": [-24.3, -16.7, -11.4], "ωB97M(2)": [-27.6, -19.5, -13.8], "CCSD(T)": [-27.1, -19.1, -13.4]}}, "Si2H6": {"fastest_at_400_°C": "Si2H6 → SiH4 + SiH2", "doubts": ["Some of these results are doubtful; see the notes after them."], "log10 of the calculated channels' forward rate per second at 200, 300 and 400 °C": {"ωB97M-V": [-7.6, -3.8, -1.2], "PBE0-D3(BJ)": [-9.8, -5.4, -2.5], "r²SCAN-D4": [-9.9, -5.5, -2.6], "ωB97M(2)": [-8.0, -4.1, -1.5], "CCSD(T)": [-8.0, -4.1, -1.5]}, "notes_on_the_results": {"doubts": ["This molecule is one of the check's. At 327 °C and high pressure, ωB97M-V's rate for single molecules is 25 times too fast."]}}}}, "simulated_growth": {"about": "Simulated every 25 °C. Growth is the metal's atoms a nm² in the last cycle, and counts from 0.15. It's unlimited, as in chemical vapour deposition, if it's over 30 or if a dose of the precursor by itself still deposits over a quarter as much after 200 to 1,900 s of it, on the shared steps, which lack any traps or routes that this cycle's add. That deposit may then still be changing, by tenfold or more. What one reactant deposits otherwise is named at about that share, and etching is a net loss of the metal. Such rates assume an endless supply of gas. Self-limited growth needn't be saturated, since the cycle may clear the residues that stop a reactant by itself. A window is where growth is self-limited, the metal's share of the deposit is within 9 at.% of the film's, the precursor doesn't go on depositing with its residues, and no foreign solid is named. One is named only if it's favoured at the end of every dose (in unlimited growth, of the precursor's), among the elements and the incomplete set of compounds, nearly all binary, that were calculated. The face also has to hold over one atom a nm² of each of its foreign elements, even if only in whole ligands, so a solid may be favoured within a window too. Of several, the one that gains most for each of its atoms is named, though another may be more stable. All four functionals put every checked deposition from a halide, a carbonyl or RuO4 too far uphill, by about half of its enthalpy's mean size, so a lack of growth, or etching, may be false even where they agree.", "doubt": "The precursor's carbon has no sink in the model's main runs, so any that stays shuts the face, and limits the growth by assumption. A lack of deposition by the precursor alone, or a window's upper end, is therefore no sign that it's stable. In the other limit, if its carbon can also become graphite with no barrier, which may be too easy, the precursor alone first goes on depositing at 450 °C in rev-vdW-DF2. Only bare C atoms and chains become graphite, so any other fragments can jam the face, and delay that by over 100 K.", "rev-vdW-DF2": {"outcomes": {"50 °C": "no growth of ZrSi2", "75 to 400 °C": "no growth of ZrSi2, with solid SiC favoured", "425 °C": "no growth of ZrSi2, with solid C favoured", "450 to 650 °C": "no growth of ZrSi2, with solid SiC favoured"}, "°C": [100, 150, 200, 250, 300, 350, 400], "Zr in a cycle": [0, 0, 0, 0, 0, 0, 0], "Si in a cycle": [0, 0, 0, 0, 0.008, 0, 0], "Zr from the precursor alone, with no sink for its carbon": [0, 0, 0, 0, 0, 0, 0], "Zr from the precursor alone, if its residues can form solids, and its carbon graphite, with no barrier": [0, 0, 0, 0, 0.011, 0.0082, 0.016], "C left in broken ligands by its first dose": [0, 0, 0, 0.0075, 0.15, 1.7, 12], "at_400_°C_where_the_cycles_give_no_growth": {"left_on_each_nm2": {"Si*": 16, "CCC*": 4.6, "Zr(cyclo[CCHCHCHCH])*": 0.43, "CHCC*": 0.055}, "most_limiting_step": "None was confirmed. Making Zr(cyclo[CCHCHCHCH])* → Zr* + cyclo[CCHCHCHCH]* ten times faster both ways raises the growth a few cycles later from 0.0016 to 0.012, the most of 18 tried that pile up no residue, but that gain fades. Over the last 20 of 200 more cycles the mean growth is 1.9e-05 with that haste, and 0.00077 without. No other step was followed so long."}}, "r²SCAN+rVV10": {"outcomes": {"50 to 75 °C": "no growth of ZrSi2", "100 to 650 °C": "no growth of ZrSi2, with solid SiC favoured"}, "°C": [100, 150, 200, 250, 300, 350, 400], "Zr in a cycle": [0, 0, 0, 0, 0, 0, 0], "Si in a cycle": [0, 0, 0, 0, 0, 0, 0], "Zr from the precursor alone, with no sink for its carbon": [0, 0, 0, 0, 0, 0, 0], "Zr from the precursor alone, if its residues can form solids, and its carbon graphite, with no barrier": [0, 0, 0, 0, 0, 0.01, 0.0061], "C left in broken ligands by its first dose": [0, 0, 0, 0, 0.022, 0.24, 3.7], "at_400_°C_where_the_cycles_give_no_growth": {"left_on_each_nm2": {"Si*": 16, "CCC*": 4.2, "Zr(cyclo[CCHCHCHCH])*": 0.57, "C*": 0.18}, "most_limiting_step": "Zr(cyclo[CCHCHCHCH])* → Zr* + cyclo[CCHCHCHCH]*, in the dose and purge of Si2H6. Its barrier on the bare face is 2.50 eV. Made ten times faster both ways, it raises the growth a few cycles later from 0.00041 to 0.002, the most of 17 tried that pile up no residue. Over the last 20 of 200 more cycles the mean growth is 0.001 with that haste, and 0.00027 without. It makes a bare adatom, which real growth may not need."}}, "optB88-vdW": {"outcomes": {"50 to 650 °C": "no growth of ZrSi2, with solid SiC favoured"}, "°C": [100, 150, 200, 250, 300, 350, 400], "Zr in a cycle": [0, 0, 0, 0, 0, 0, 0], "Si in a cycle": [0, 0, 0, 0, 0.0098, 0, 0], "Zr from the precursor alone, with no sink for its carbon": [0, 0, 0, 0, 0, 0, 0], "Zr from the precursor alone, if its residues can form solids, and its carbon graphite, with no barrier": [0, 0, 0, 0, 0.011, 0.0085, 0.057], "C left in broken ligands by its first dose": [0, 0, 0, 0.0082, 0.12, 1.2, 11], "at_400_°C_where_the_cycles_give_no_growth": {"left_on_each_nm2": {"Si*": 16, "CCC*": 5.0, "Zr(cyclo[CCHCHCHCH])*": 0.15, "CHCC*": 0.065}, "most_limiting_step": "None was confirmed. Making Zr(cyclo[CCHCHCHCH])* → Zr* + cyclo[CCHCHCHCH]* ten times faster both ways raises the growth a few cycles later from 0.0016 to 0.0078, the most of 18 tried that pile up no residue, but that gain fades. Over the last 20 of 200 more cycles the mean growth is 2.7e-09 with that haste, and 0.00024 without. No other step was followed so long."}}, "RPBE": {"outcomes": {"50 to 450 °C": "no growth of ZrSi2", "475 to 500 °C": "no growth of ZrSi2, with solid SiC favoured", "525 to 600 °C": "no growth of ZrSi2, with solid C favoured", "625 to 650 °C": "no growth of ZrSi2, with solid SiC favoured"}, "°C": [100, 150, 200, 250, 300, 350, 400], "Zr in a cycle": [0, 0, 0, 0, 0, 0, 0], "Si in a cycle": [0, 0, 0, 0, 0, 0.011, 0.025], "Zr from the precursor alone, with no sink for its carbon": [0, 0, 0, 0, 0, 0, 0], "Zr from the precursor alone, if its residues can form solids, and its carbon graphite, with no barrier": [0, 0, 0, 0, 0, 0, 0], "still_changing_in_the_last_cycle": "450 to 475 °C", "C left in broken ligands by its first dose": [0, 0, 0, 0, 0, 0, 0], "at_400_°C_where_the_cycles_give_no_growth": {"left_on_each_nm2": {"Si*": 6.6, "C*": 0.39}, "most_limiting_step": "The face is still slowly filling with C, of which the doses remove less than they bring."}}, "rev-vdW-DF2, if every adsorbate crowds every other": {"50 to 350 °C": "no growth of ZrSi2", "375 to 450 °C": "no growth of ZrSi2, with solid C favoured", "475 to 650 °C": "no growth of ZrSi2"}, "rev-vdW-DF2, if a metal atom can join or leave the film with one halogen, as at a kink": {"50 °C": "no growth of ZrSi2", "75 to 650 °C": "no growth of ZrSi2, with solid SiC favoured"}}, "one_simulated_cycle": {"about": "Cycle 100 of rev-vdW-DF2's simulation at 400 °C, on each nm². Only the largest amounts are given.", "doses": [{"dose": "ZrCpCl3", "gases_given_off_less_taken_up": {}, "left_after_its_purge": {"Si*": 16, "CCC*": 4.6, "Zr(cyclo[CCHCHCHCH])*": 0.43, "CHCC*": 0.053}, "change_in_solids": {}}, {"dose": "Si2H6", "gases_given_off_less_taken_up": {"H2(g)": 0.0058}, "left_after_its_purge": {"Si*": 16, "CCC*": 4.6, "Zr(cyclo[CCHCHCHCH])*": 0.43, "CHCC*": 0.055}, "change_in_solids": {}}]}, "simulated_window_up_to_400_°C": {"rev-vdW-DF2": "none", "r²SCAN+rVV10": "none", "optB88-vdW": "none", "RPBE": "none", "agreement": "No functional has one.", "rev-vdW-DF2, if every adsorbate crowds every other": "none", "rev-vdW-DF2, if a metal atom can join or leave the film with one halogen, as at a kink": "none"}}